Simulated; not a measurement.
{"formula": "Ba2Ir2In", "space_group": "Immm", "property": "Bader charges", "method": {"name": "r²SCAN, with Bader's analysis of the density", "program": "our DFT code", "known_error": "In our tests on over 100 crystals, our DFT code's and VASP's mean charges of an element differed by 0.01 e in the median, and by about 0.3 e at most, in perchlorates, where our DFT code's match a calculation with all the electrons."}, "notes": ["A Bader charge is not an oxidation state: in a salt it's usually smaller, and in an alloy it also counts how the atoms share the space.", "Our own script averages the atoms' charges, and gives any maximum of the density on a bond between two like atoms of a non-metal or metalloid to those atoms.", "Electrons between the atoms, as in an electride, count as an atom's unless the density has a maximum there.", "The values leave out spin–orbit coupling."], "caution": "The crystal's structure or ground state is in some doubt; see the notes after the results.", "structure": {"cell": {"a": 4.4, "b": 5.987, "c": 10.255}, "sites": [["Ba", "4i", 0, 0, 0.3007], ["Ir", "4g", 0, 0.2895, 0], ["In", "2b", 0, 0.5, 0.5]], "relaxed_in": "r²SCAN", "starting_structure": "a calculated one from the Alexandria database"}, "values": {"mean_charges_e": {"Ba": 1.16, "Ir": -1.22, "In": 0.12}, "mean_basin_volumes_Å3": {"Ba": 26.6, "Ir": 28.5, "In": 24.9}}, "ground_state": {"method": "r²SCAN", "program": "our DFT code", "energy_above_hull_meV_per_atom": 116, "magnetic_order": "none"}, "notes_on_the_results": {"notes": ["The remaining notes are on the crystal's structure and ground state.", "Another structure of this formula, one from Alexandria in space group C2/c, lies 36 meV per atom below the crystal.", "Spin–orbit coupling takes the ground state's density of states at the Fermi level from 0.45 to 0.59 per eV per atom."]}, "run_times": {"this_property": ["Our DFT code, r²SCAN single point with Bader charges (5 atoms, 800 k-points): 16 s on 4 vCPUs (Intel Xeon)."]}}